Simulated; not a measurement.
{"formula": "Li6FeCl8", "space_group": "I4/mmm", "property": "Bader charges", "method": {"name": "r²SCAN+U (U = 2.5 eV on Fe), with Bader's analysis of the density", "program": "our DFT code", "known_error": "In our tests on over 100 crystals, our DFT code's and VASP's mean charges of an element differed by 0.01 e in the median, and by about 0.3 e at most, in perchlorates, where our DFT code's match a calculation with all the electrons."}, "notes": ["Sites are numbered by element in the order of the structure's list, and are given only where an element's atoms differ by 0.05 e or more.", "A Bader charge is not an oxidation state: in a salt it's usually smaller, and in an alloy it also counts how the atoms share the space.", "Our own script averages the atoms' charges, and gives any maximum of the density on a bond between two like atoms of a non-metal or metalloid to those atoms.", "The remaining notes are on the crystal's structure and ground state.", "In our tests on five chlorides and bromides, the gap in r²SCAN with a U was up to 1.5 eV too narrow.", "r²SCAN+U can choose the wrong magnetic order, or give one to a crystal that really has none.", "With a U, an order of the d orbitals can distort a crystal far more than it really does."], "values": {"mean_charges_e": {"Li": 0.92, "Fe": 1.36, "Cl": -0.86}, "charges_of_unlike_sites_e": {"Cl1": -0.91, "Cl2": -0.84, "Cl3": -0.84}, "mean_basin_volumes_Å3": {"Li": 3.6, "Fe": 10.7, "Cl": 29.6}}, "structure": {"cell": {"a": 7.243, "c": 10.289}, "sites": [["Li", "4c", 0, 0.5, 0], ["Li", "8f", 0.25, 0.25, 0.25], ["Fe", "2a", 0, 0, 0], ["Cl", "4d", 0, 0.5, 0.25], ["Cl", "4e", 0, 0, 0.2433], ["Cl", "8h", 0.242, 0.242, 0]], "relaxed_in": "r²SCAN+U (U = 2.5 eV on Fe)", "starting_structure": "a calculated one from the Materials Project"}, "ground_state": {"method": "r²SCAN+U", "program": "our DFT code", "energy_above_hull_meV_per_atom": 2, "magnetic_order": "antiferromagnetic"}, "notes_on_the_results": {"notes": ["The remaining notes are on the crystal's structure and ground state.", "The crystal's structure is within 0.1 Å of space group Fm-3m.", "The crystal's relaxation began in space group Fm-3m with 15 atoms in the primitive cell, and didn't keep that symmetry.", "The spins lie 7.2 Å or more apart and hardly couple, so they would be paramagnetic at all but the lowest temperatures."]}, "run_times": {"this_property": ["Our DFT code, r²SCAN+U single point with Bader charges (30 atoms, 72 k-points, spin-polarised): 38 s on 16 vCPUs (AMD EPYC)."]}}